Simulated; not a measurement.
{"formula": "Sr3SnRuO7", "space_group": "I4mm", "property": "magnetic ground state among collinear orders", "method": {"name": "r²SCAN", "program": "dft", "known_error": "On oxides and halides that come out as metals without a U in our tests, it told rightly whether a magnet has a net moment or is an antiferromagnet in 25 of 44, and gave moments to 32 of 38 that have no magnetic order. Its competing phases and elements may have used any of our builds. Put on one zero, their energies agreed within 0.13 meV per atom in nine of ten, but about one magnetic run in fifty ended in another state."}, "notes": ["The moments are spins alone, and a site's is that within a sphere whose radius is about 0.4 of its atom's shortest bond. That holds only a third to three quarters of a 4d or 5d ion's spin.", "A label such as O1 counts that element's sites, in the structure's order.", "The values with spin–orbit coupling rest on a further run, with no atom moved and the spins started along c. All the others leave it out.", "Without a U, r²SCAN can turn an insulating oxide or halide with moments into a metal.", "The magnetic orders were compared without spin–orbit coupling, which is strong on Ru, and can change which is lowest.", "r²SCAN can give a metal moments that are too large, or that the real one lacks, and can choose the wrong order."], "caution": "Some of these results are doubtful; see the notes after them.", "values": {"magnetic_order": "ferromagnetic", "kind_of_order_is_decided_in_this_method": false, "net_moment_μB_per_formula_unit": 2.04, "magnetisation_T": 0.15, "site_moments_μB": {"Ru": 1.16, "O1": 0.06, "O2": 0.06, "O4": 0.18}, "spin_polarisation_at_fermi_level_percent": -93, "with_spin_orbit": {"sizes_of_spin_moments_μB": {"Ru": 1.15, "O": {"from": 0.0, "to": 0.18}}, "net_spin_moment_μB_per_formula_unit": 2.03}, "without_it_on_the_same_k_points": {"sizes_of_spin_moments_μB": {"Ru": 1.14, "O": {"from": 0.0, "to": 0.18}}, "net_spin_moment_μB_per_formula_unit": 2.03}, "list_of_orders": [{"order": "parallel spins", "energy_meV_per_magnetic_atom": 0}, {"order": "spins opposed in none of the Ru–Ru pairs at 3.98 Å and all at 10.73 Å", "energy_meV_per_magnetic_atom": 0.0}, {"order": "spins opposed in half of the Ru–Ru pairs at 3.98 Å and half at 10.73 Å", "energy_meV_per_magnetic_atom": 25}, {"order": "spins opposed in 1/4 of the Ru–Ru pairs at 3.98 Å and 3/4 at 10.73 Å", "energy_meV_per_magnetic_atom": 26}, {"order": "spins opposed in all of the Ru–Ru pairs at 3.98 Å and half at 10.73 Å (0.9 μB on Ru)", "energy_meV_per_magnetic_atom": 160}]}, "structure": {"cell": {"a": 3.982, "c": 20.671}, "sites": [["Sr", "2a", 0, 0, 0], ["Sr", "2a", 0, 0, 0.1806], ["Sr", "2a", 0, 0, 0.3709], ["Sn", "2a", 0, 0, 0.7823], ["Ru", "2a", 0, 0, 0.5844], ["O", "2a", 0, 0, 0.4879], ["O", "2a", 0, 0, 0.6823], ["O", "2a", 0, 0, 0.8823], ["O", "4b", 0, 0.5, 0.086], ["O", "4b", 0, 0.5, 0.2804]], "relaxed_in": "r²SCAN", "starting_structure": "a calculated one, made by putting other elements into a structure from the Materials Project or the Crystallography Open Database and relaxing it with the learned potential PET-OMat"}, "ground_state": {"method": "r²SCAN", "program": "dft", "energy_above_hull_meV_per_atom": 32}, "notes_on_the_results": {"notes": ["By their coarse meshes of k-points, the list's energies can be several meV off.", "The polarisation is averaged over about 0.1 eV, and is negative since it favours the minority spin.", "The magnetic order is undecided, since the lowest states are too close to rank with confidence. One of them has opposed spins and no net moment, and the values are for another. The pairs that O bridges at over 140° are Ru–O–Ru at 3.98 Å (178°).", "This is the lowest state found from ten collinear starts. The list's distances and energies, per Ru, are from rougher runs with fewer k-points, on the structure relaxed from parallel spins. With the two compared states relaxed and with the full k-points, the best other state lies within 0.1 meV per Ru of it. The list leaves out the state without moments, which lies at +291."]}}